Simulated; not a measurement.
{"guest": "As", "face": "Cu(111)", "about": "As in place of Cu, from the face inwards. That bears on whether it gathers at the face of a growing film of Cu, or is buried in it.", "method": "Plane-wave PAW DFT in VASP 6.6.1, with its usual datasets at 450 eV. rev-vdW-DF2 made the structures, from the proposals of the learned potential PET-MAD. RPBE, BEEF-vdW and r²SCAN+rVV10 are single points on those, with all lengths scaled to each one's own lattice. The face is an ideal one, in a small cell with no other defect, and energies are electronic unless they say otherwise. The slab is Cu54, 10.4 Å thick with its lowest 18 atoms held, in a cell of 0.51 nm² by 23.9 Å. Its k-mesh is 3×3 for structures and 7×7 for energies, which are extrapolated from a Gaussian smearing of 0.2 eV, and have a dipole correction. The slab's runs have no spin, and each state was tested for a magnet from one start in rev-vdW-DF2. Against rev-vdW-DF2's, lengths are +2.0% in RPBE, +1.6% in BEEF-vdW, -1.0% in r²SCAN+rVV10. The guest is counted from AsH3 less 3/2 H2, in the gas, and the atom that it replaces from solid Cu.", "search": "One Cu atom was replaced in each of 3 of its planes. At each site, PET-MAD relaxed 32 starts up to 1.5 Å off the site, and DFT the lowest one or two that stayed within 2.4 Å of it and left the other atoms on theirs. Any structure in which whole planes of the film had slid was set aside, even if lower, since these values are for the unfaulted film. The guest may be lower between the atoms, on top of the face, or where a neighbour has filled the site, none of which is sought here, and nor is any barrier.", "known_errors": ["Our check against measurements, mostly quoted ones, had only lone atoms in pure metals, with no halogen and only two on a lattice site. It added the interstitials' zero-point energies. For the deepest H's energy against the enthalpy of solution in the bulk, in 14 cases (H), rev-vdW-DF2 was off by a mean 0.11 eV (24% of their mean size), and by 21% in the changes between them, which met our mark. The first figure is 42% in RPBE, 52% in BEEF-vdW and 23% in r²SCAN+rVV10. For the face's state against the deepest, beside the enthalpy of segregation, in 15 cases (C, S, Si and H), rev-vdW-DF2 was off by a mean 0.29 eV (23% of their mean size), and by 56% in the changes between them, which missed our mark. The first figure is 25% in RPBE, 25% in BEEF-vdW and 30% in r²SCAN+rVV10. Those on a lattice site were off by 0.70 eV (50%) and 0.75 eV (79%), against measurements that we had marked beforehand as weak.", "In random samples, the differences between a case's states and tops moved by a mean 0.01 eV (1% of their mean size) and at most 0.10 eV, in 174 cases, with two more k-points each way in rev-vdW-DF2. Lone atoms' formation energies then moved by a mean 0.01 eV (1% of their mean size) and at most 0.14 eV, in 171 cases. The Bader charges' grid wasn't tested.", "Our DFT code, a second code with its own datasets, differed on the energies between states and tops by a mean 0.02 eV (1% of their mean size) and at most 0.14 eV, in 122 cases, and in r²SCAN+rVV10 by a mean 0.02 eV (1% of their mean size) and at most 0.15 eV, in 122 cases. It didn't repeat the formation energies.", "On lattice sites, a larger slab moved those differences in rev-vdW-DF2 by a mean 0.11 eV (13% of their mean size) and at most 0.53 eV, in 18 cases, and the formation energies by a mean 0.09 eV (5% of their mean size) and at most 0.59 eV, in 20 cases.", "Between the atoms, a larger slab moved those differences in rev-vdW-DF2 by a mean 0.08 eV (4% of their mean size) and at most 0.37 eV, in 9 cases, and the formation energies by a mean 0.05 eV (4% of their mean size) and at most 0.20 eV, in 9 cases.", "With three times the starts, on the same potential, 1 of 119 states and 1 of 15 tops were new or over 0.05 eV lower."], "sites": [{"site_under_the_outermost_atoms_Å": 0.0, "the_guest_lies": "in the site", "formation_energy_eV": {"rev-vdW-DF2": -1.6, "RPBE": -1.09, "BEEF-vdW": -1.38, "r²SCAN+rVV10": -1.67, "range": "0.58 eV, 40% of their mean size", "signs": "agree"}, "energy_over_that_at_4.1_Å_eV": {"rev-vdW-DF2": -1.07, "RPBE": -0.99, "BEEF-vdW": -0.94, "r²SCAN+rVV10": -1.31, "range": "0.37 eV, 34% of their mean size", "signs": "agree"}, "in_rev-vdW-DF2": {"move_off_the_site_Å": 0.31, "height_over_the_clean_face's_outermost_atoms_Å": 0.31, "nearest_neighbours_Å": {"Cu": [2.58, 2.58, 2.59, 2.59, 2.59, 2.59, 2.78, 2.78, 2.79]}, "bader_charge_e": -0.3, "largest_move_of_a_film_atom_Å": 0.04, "it_and_its_neighbours_Å": "As 0.00 0.00 0.31; Cu 2.57 0.00 0.01; Cu 1.28 2.22 0.01; Cu 1.29 -2.22 0.01; Cu -1.28 2.22 0.01; Cu -1.29 -2.22 0.01; Cu -2.57 0.00 0.01; Cu -1.26 0.73 -2.06; Cu 0.00 -1.45 -2.06; Cu 1.27 0.73 -2.06"}}, {"site_under_the_outermost_atoms_Å": 2.1, "the_guest_lies": "in the site", "formation_energy_eV": {"rev-vdW-DF2": -0.53, "RPBE": -0.09, "BEEF-vdW": -0.42, "r²SCAN+rVV10": -0.33, "range": "0.44 eV, 128% of their mean size", "signs": "agree"}, "energy_over_that_at_4.1_Å_eV": {"rev-vdW-DF2": 0.0, "RPBE": 0.02, "BEEF-vdW": 0.01, "r²SCAN+rVV10": 0.03, "range": "0.03 eV, of values near zero", "signs": "too near zero to tell"}, "in_rev-vdW-DF2": {"move_off_the_site_Å": 0.02, "height_over_the_clean_face's_outermost_atoms_Å": -2.07, "nearest_neighbours_Å": {"Cu": [2.58, 2.58, 2.58, 2.58, 2.58, 2.58, 2.58, 2.58, 2.58, 2.64, 2.64, 2.64]}, "bader_charge_e": -0.21, "largest_move_of_a_film_atom_Å": 0.11, "it_and_its_neighbours_Å": "As 0.00 0.00 -2.07; Cu 0.00 -1.49 -4.17; Cu -1.29 0.75 -4.17; Cu 1.30 0.75 -4.17; Cu 1.29 2.23 -2.03; Cu -1.29 2.23 -2.03; Cu 2.58 0.00 -2.03; Cu 1.29 -2.23 -2.03; Cu -2.58 0.00 -2.03; Cu -1.29 -2.23 -2.03; Cu 0.00 1.49 0.10; Cu 1.29 -0.75 0.10; Cu -1.29 -0.75 0.10"}}, {"site_under_the_outermost_atoms_Å": 4.1, "the_guest_lies": "in the site", "formation_energy_eV": {"rev-vdW-DF2": -0.53, "RPBE": -0.11, "BEEF-vdW": -0.44, "r²SCAN+rVV10": -0.36, "range": "0.42 eV, 117% of their mean size", "signs": "agree"}, "in_rev-vdW-DF2": {"move_off_the_site_Å": 0.02, "height_over_the_clean_face's_outermost_atoms_Å": -4.13, "nearest_neighbours_Å": {"Cu": [2.58, 2.58, 2.58, 2.58, 2.58, 2.58, 2.59, 2.59, 2.59, 2.59, 2.59, 2.59]}, "bader_charge_e": -0.24, "largest_move_of_a_film_atom_Å": 0.05, "it_and_its_neighbours_Å": "As 0.00 0.00 -4.13; Cu 2.58 0.00 -4.13; Cu 1.29 -2.24 -4.13; Cu 1.29 2.24 -4.13; Cu -1.29 2.24 -4.13; Cu -1.29 -2.24 -4.13; Cu -2.58 0.00 -4.13; Cu 0.00 1.50 -2.01; Cu 0.00 -1.49 -6.25; Cu 1.30 -0.75 -2.01; Cu -1.30 -0.75 -2.01; Cu -1.29 0.75 -6.25; Cu 1.29 0.75 -6.25"}}], "run_times": ["rev-vdW-DF2 single points on a crystal at several volumes in VASP (1 atoms): 406 s on 16 vCPUs (AMD EPYC).", "RPBE single points on a crystal at several volumes in VASP (1 atoms): 24 s on 16 vCPUs (AMD EPYC).", "BEEF-vdW single points on a crystal at several volumes in VASP (1 atoms): 333 s on 16 vCPUs (AMD EPYC).", "r²SCAN+rVV10 single points on a crystal at several volumes in VASP (1 atoms): 81 s on 16 vCPUs (AMD EPYC).", "a search with the learned potential PET-MAD, 4 runs (54 atoms): 42 to 71 s each on 16 vCPUs (AMD EPYC, Intel Xeon).", "rev-vdW-DF2 relaxation of a slab in VASP, with the learned potential PET-MAD choosing the steps, 5 runs (54 atoms): 370 to 845 s each on 16 vCPUs (AMD EPYC, Intel Xeon).", "rev-vdW-DF2 single point on a slab in VASP, with Bader's charges by critic2, 4 runs (54 atoms): 702 to 1,070 s each on 16 vCPUs (AMD EPYC).", "RPBE, BEEF-vdW and r²SCAN+rVV10 single points on a slab in VASP, 4 runs (54 atoms): 3,945 to 6,311 s each on 16 vCPUs (AMD EPYC).", "rev-vdW-DF2 test for spin in VASP, 4 runs (54 atoms): 854 to 1,210 s each on 16 vCPUs (AMD EPYC, Intel Xeon).", "rev-vdW-DF2 relaxation of a molecule, and its single points in four functionals, in VASP, 2 runs (2 to 4 atoms): 132 to 254 s each on 16 vCPUs (AMD EPYC)."]}